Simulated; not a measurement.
{"molecule": "Co(CF3)(CO)3", "what": "The cross section and rate for the ionisation of tricarbonyl(trifluoromethyl)cobalt by electrons, with its polarisability, in the gas", "formula": "C4CoF3O3", "ligands": {"CF3": "trifluoromethyl", "CO": "carbonyl"}, "about": "Each species is calculated as one molecule in vacuum, in its lowest form found. Molecules are chosen to fill series, and some have never been made.", "series": ["The ions of Co(CO)3X, in the gas"], "method": {"structure": "The lowest form found of the neutral, a singlet, from starts that the learned potential OrbMol-v2 proposed. It was relaxed in ωB97X-D3(BJ), in PySCF.", "cross_section": "The binary-encounter-Bethe (BEB) model of Kim and Rudd (Phys. Rev. A 50, 3954), a formula with no fitted constant, on the binding and kinetic energies of Hartree–Fock orbitals from PySCF 2.15.1. Those are in def2-TZVP. The level with the largest share (71%) of the orbital that ωB97X-D3(BJ)'s ion lacks is moved to ωB97M-V's vertical ionisation energy, as is any that lies above that, and the others keep Hartree–Fock's energies, which are often too deep. The rates depend strongly on those levels, so they're rougher than the peak. It's the total over all the ions that a collision gives, but leaves out excitation followed by autoionisation. Orbitals of like energies are listed together. Atoms beyond Ne have that basis uncontracted, and SBKJC core potentials, after Huo and Kim (Chem. Phys. Lett. 319, 576). Ionisation from those cores is left out.", "on_G₀W₀'s_levels": "The same sum, on ωB97X-D3(BJ)'s orbitals in that basis, with their binding energies from PySCF's G₀W₀ (density-fitted, by analytic continuation), and with no level moved. Each estimates a band of the photoelectron spectrum, without spin–orbit coupling, though beyond about 20 eV a real band often breaks up into satellites. Levels that DFT puts deeper than 40 eV only keep DFT's energies, and are marked so. A level's make-up is Löwdin's, in the free atoms' orbitals.", "dipole_and_polarisability": "ωB97M-V without its VV10 term, in PySCF, with all electrons in x2c-TZVPPall and diffuse functions. The polarisability is the electronic part alone, from the dipole in small static fields."}, "checks_against_measurements": ["On 1 measured peak cross section of a transition metal's compound, BEB on Hartree–Fock's levels is off by 0.30 Å² (2.0%), but that is too few to judge. BEB on G₀W₀'s levels is off by 9.7%.", "The rates, and the cross sections away from the peak, aren't checked.", "On 23 measured first photoelectron bands of transition metals' compounds (mostly closed shells), G₀W₀ is off by a mean of 0.25 eV (2.6%) and at most 0.7 eV, which passes the limit of 5% that was set beforehand. Their deeper levels aren't checked.", "On 16 measured polarisabilities (of hydrides, halides, three metallocenes and OsO4), ωB97M-V is off by a mean of 0.31 Å³ (3.6%), which passes the limit of 6% that was set beforehand, as do its trends. It had no case like this one, so this counts as unchecked."], "doubts": ["Some of these results are doubtful; see the notes after them."], "vertical_ionisation_energy_eV": {"ωB97M-V": 8.21, "PBE0-D3(BJ)": 8.29, "r²SCAN-D4": 8.58, "B2GP-PLYP-D3(BJ)": 9.2}, "Hartree–Fock_orbitals_[binding_eV,kinetic_eV,electrons]": [[11.3, 90.1, 2], [12.0, 163.0, 2, "moved to the ionisation energy"], [12.1, 174.5, 2], [12.9, 189.2, 2], [14.1, 180.1, 2], [16.4, 91.5, 4], [16.6, 90.5, 2], [17.7, 61.5, 2], [17.7, 73.0, 4], [18.0, 69.9, 2], [18.4, 59.2, 8], [19.1, 54.7, 4], [19.8, 58.9, 2], [20.7, 74.3, 4], [20.9, 62.3, 2], [22.9, 71.0, 4], [23.6, 65.5, 2], [24.8, 76.1, 2], [42.4, 78.4, 6], [42.8, 105.5, 4], [45.3, 92.1, 2], [80.1, 114.4, 6], [123.2, 60.4, 2], [310.5, 436.2, 8], [563.3, 794.4, 6], [715.2, 1013.3, 6]], "BEB_cross_section_Å²": {"10 eV": 0.107, "12 eV": 0.262, "15 eV": 0.699, "20 eV": 2.01, "30 eV": 6.35, "50 eV": 11.3, "70 eV": 13.5, "100 eV": 14.6, "200 eV": 13.5, "500 eV": 9.09, "1000 eV": 5.85}, "its_peak": {"eV": 115, "Å²": 14.7}, "BEB_rate_coefficient_for_Maxwellian_electrons_m³_per_s": {"kT = 2 eV": {"value": 1.6e-16, "with_the_methods'_highest_and_lowest_ionisation_energies": [1.1e-16, 1.6e-16]}, "kT = 3 eV": {"value": 1.2e-15, "with_the_methods'_highest_and_lowest_ionisation_energies": [9.9e-16, 1.2e-15]}, "kT = 5 eV": {"value": 9.1e-15, "with_the_methods'_highest_and_lowest_ionisation_energies": [8.3e-15, 9.1e-15]}, "kT = 10 eV": {"value": 6.2e-14, "with_the_methods'_highest_and_lowest_ionisation_energies": [6e-14, 6.2e-14]}}, "on_G₀W₀'s_levels": {"G₀W₀_levels_[binding_eV,kinetic_eV,electrons,make-up]": [[8.4, 177.2, 2, "81% Co 3d"], [9.0, 176.1, 4, "82% Co 3d"], [10.2, 171.0, 2, "79% Co 3d"], [10.8, 94.5, 2, "36% F 2p, 22% C 2p"], [14.3, 95.9, 2, "100% F 2p"], [14.7, 91.7, 4, "94% F 2p"], [15.7, 61.6, 2, "29% C 2s, 23% C 2p"], [15.8, 70.8, 2, "29% O 2p, 26% C 2s"], [15.8, 83.7, 4, "92% F 2p"], [16.5, 68.6, 2, "37% O 2p, 20% C 2p"], [16.9, 56.0, 8, "65% O 2p, 29% C 2p"], [17.4, 55.6, 4, "48% O 2p, 32% C 2p"], [18.4, 62.9, 2, "35% F 2p, 26% O 2p"], [19.0, 75.9, 4, "71% F 2p"], [19.8, 71.8, 4, "53% O 2p, 20% O 2s"], [20.4, 60.1, 2, "28% C 2s, 26% O 2p"], [22.3, 80.4, 2, "53% F 2p, 22% C 2s"], [35.9, 79.8, 6, "56% O 2s"], [36.9, 105.5, 4, "82% F 2s"], [39.5, 90.3, 2, "70% F 2s"], [68.1, 114.3, 2, "100% Co 3p", "DFT's"], [69.5, 114.3, 4, "99% Co 3p", "DFT's"], [107.0, 60.2, 2, "96% Co 3s", "DFT's"], [284.2, 435.5, 8, "99% C 1s", "DFT's"], [526.3, 793.7, 6, "100% O 1s", "DFT's"], [674.0, 1012.8, 6, "100% F 1s", "DFT's"]], "BEB_cross_section_Å²": {"10 eV": 0.176, "12 eV": 0.6, "15 eV": 1.3, "20 eV": 3.69, "30 eV": 9.01, "50 eV": 14.6, "70 eV": 16.9, "100 eV": 17.9, "200 eV": 16.2, "500 eV": 10.8, "1000 eV": 6.88}, "its_peak": {"eV": 108, "Å²": 17.9}, "BEB_rate_coefficient_for_Maxwellian_electrons_m³_per_s": {"kT = 2 eV": 3e-16, "kT = 3 eV": 2.2e-15, "kT = 5 eV": 1.5e-14, "kT = 10 eV": 9e-14}, "agreement": "Its first level, at 8.38 eV, is 2% above ωB97M-V's vertical ionisation energy. Its peak is 22% above that on Hartree–Fock's levels, and its rate at kT = 3 eV is 83% above theirs."}, "in_ωB97M-V": {"dipole_moment_D": 3.82, "mean_polarisability_Å³": 13.1}, "atoms_in_ωB97X-D3(BJ)_Å": "Co 0.000 0.000 0.000; F -1.177 1.414 -2.127; C 0.031 1.233 -1.532; F 0.871 0.802 -2.523; F 0.482 2.487 -1.232; C -0.197 -1.334 -1.208; O -0.413 -2.156 -1.952; C -0.528 1.399 1.015; O -0.947 2.248 1.631; C 0.132 -1.125 1.406; O 0.237 -1.828 2.287", "notes_on_the_results": {"doubts": ["The double hybrid lies 0.61 eV outside the other functionals' range for the vertical ionisation energy. Either side may be wrong, as where one determinant describes a species badly.", "The triplet of Co(CF3)(CO)3 lies too close to its singlet to be sure of its spin."]}, "run_times": ["ωB97X-D3(BJ) relaxations of a neutral species, with its vibrations, and its single points in four functionals and with spin–orbit coupling, and its ions at that structure, its Hartree–Fock orbitals and its dipole in small fields, in PySCF (11 atoms): 2,776 s on 8 vCPUs (AMD EPYC).", "ωB97X-D3(BJ) single points of a neutral and its cation, with the neutral's Hartree–Fock orbitals and G0W0 levels, in PySCF (11 atoms): 266 s on 8 vCPUs (AMD EPYC)."]}